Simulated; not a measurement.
{"title": "SiHCl₃(g) + H* → SiHCl₂* + HCl(g), at a surface Si atom at a step's edge on H-covered Si(001)-2×1 with unrebonded SB steps", "sort": "exchange with a surface group", "process": "epitaxy on Si from the vapour, or its doping, pretreatment or contamination", "equation": "SiHCl₃(g) + H* → SiHCl₂* + HCl(g)", "surface": "H-covered Si(001)-2×1 with unrebonded SB steps: a strip of the top layer, three dimers long, that repeats every eight surface spacings. The steps cross its dimer rows, and each atom of their edges keeps a dangling bond. Each dangling bond bears H. The site is a surface Si atom at a step's edge. In the equation, * marks a group on the surface.", "molecules": ["trichlorosilane"], "series": [{"series": "exchange with a surface group, as the face changes (reaction: SiHCl₃(g) + H* → SiHCl₂* + HCl(g); crystal: Si; cover of the other sites: H)", "what_changes": "the face", "here": "(001)-2×1 with unrebonded SB steps, at a surface Si atom at a step's edge"}, {"series": "exchange with a surface group, as the reaction changes (crystal: Si; face: (001)-2×1 with unrebonded SB steps; cover of the other sites: H; at a surface Si atom at a step's edge)", "what_changes": "the reaction", "here": "SiHCl₃(g) + H* → SiHCl₂* + HCl(g)"}], "method": {"slab": "The slab has 7 atomic layers, and was built at the bulk's r²SCAN+rVV10 lattice constants. Its lowest two layers are held, as is the underside's ending of H. The top's reconstruction and cover were chosen, and weren't tested against others. For this record DFT relaxed all but the 128 held atoms of the slab's 304 (Si₂₀₄H₁₀₀), in a periodic cell of 15.37 by 30.75 Å at 90° (4.73 nm²) that is 27.5 Å high.", "dft": "Plane-wave PAW DFT in our DFT code, with a cutoff of 510 eV (around which the plane waves fade out), the single k-point (0.25, 0.25), Gaussian smearing of 0.02 eV and a dipole correction. Each gas is one molecule in a box, at the same cutoff. Structures were converged on r²SCAN+rVV10's own forces, to 0.03 eV/Å unless a doubt says otherwise, by our optimiser, in which a learned potential only chooses the next point. Each energy is then a single point with a search for lower electronic states, magnetic ones included. The values in HSE06-D3(BJ), rev-vdW-DF2, RPBE and ωB97M-V are such single points on r²SCAN+rVV10's structures, and not those methods' own minima or saddles. RPBE has no dispersion term, so can put a state that dispersion binds, as it does a large adsorbed molecule, far too high.", "search": "Paths were searched with the potential PET-MAD (PET-MAD-S 1.6, learned from r²SCAN without spin), with D3(BJ) added. From 2 choices of reacting atoms it relaxed 101 poses with the bonds half made, tried to climb from 16 of them to saddles, and drove the bonds from 10 other starts, and found 18 paths, repeats included. The choices were of these sorts: the two bonds swap partners; the molecule's Si atom gives one of its own H atoms to the leaving group, and takes the surface's. 3 of the lowest paths were then tried in DFT. The record gives one that runs downhill from the gas if there is one, and otherwise the lowest, preferring those without side reactions. Each saddle has a negative curvature in DFT, and was followed down on both sides. A lower path, or another reaction altogether, may exist. Any barrier between the gas and the path's start wasn't searched for in DFT.", "clusters": "A value “on a cluster” is the slab's in ωB97M-V, plus the named method's less ωB97M-V's on H11Cl3Si5, which is cut from each structure around the reacting atoms, with H on its 8 cut bonds. A gas is its own cluster. Those runs are our DFT code's, all-electron and scalar-relativistic, with the functionals in x2c-TZVPPall with added diffuse functions, and with no counterpoise correction. CCSD(T) is on restricted Hartree–Fock orbitals, with a frozen core and frozen natural orbitals, in x2c-TZVPPall, and MP2 adds the step to x2c-QZVPPall with diffuse functions, without extrapolating. Whatever the cluster leaves out, such as most of a molecule's binding by dispersion, stays the hybrid's. As a test of the cut, the change from r²SCAN+rVV10 to ωB97M-V in the barrier differs by 0.07 eV between cluster and slab, or 3% of that value.", "zero_point_terms": "They are harmonic, from the vibrations of 11 atoms at and around the reacting bonds, with all the others held. Each is for r²SCAN+rVV10's own states, and needn't suit a method whose value is between others.", "warnings": "The optimiser's points go through the program's interface for dynamics, which can warn of a trajectory's energy whenever the search jumps to an unrelated structure. A real change of electronic state at a given structure shows against its single point, and is then listed as a doubt."}, "known_errors": ["This sort of step hasn't been checked against measurements. Where 17 of our saddles' energies from the gas were set against experiments, mostly for small molecules on silicon and metals, r²SCAN+rVV10 was off by 0.38 eV on average (70% of their mean size), and too low in 16. On the same structures the error was 0.30 eV (55%) in rev-vdW-DF2, 0.28 eV (51%) in RPBE.", "In 94 random steps of this kind, a second search with two to four times the tries found a path more than 0.1 eV lower, or one with no barrier, in 6, where barriers averaged 1.0 eV. Six slower ones hadn't ended, and neither search can find a mechanism that wasn't among its routes.", "On our structures, mostly of non-metals, VASP's single points repeated 133 of r²SCAN+rVV10's barriers to 0.008 eV on average (1% of their mean size), and 159 reaction energies to 0.012 eV (1%). A finer k-mesh moved such values by under 0.01 eV on average (under 1%), and by 0.17 eV at most.", "Energies are electronic ones, extrapolated to no smearing, with no zero-point, thermal or entropy terms and no spin–orbit coupling. They hold for this slab and coverage, and the slab's size wasn't varied for this case."], "reacting_bonds": {"site_and_mechanism": "the two bonds swap partners", "bonds_to_form": ["Si305–Si27", "Cl306–H303"], "bonds_to_break": ["Si305–Cl306", "Si27–H303"]}, "outcome": "One saddle was found on the path.", "values": [{"quantity": "barrier", "definition": "The energy of the saddle less that of the path's start.", "eV": {"r²SCAN+rVV10": 2.37, "CCSD(T) on a cluster": 2.66, "HSE06-D3(BJ)": 2.33, "rev-vdW-DF2": 2.25, "RPBE": 2.8, "ωB97M-V": 2.65}, "agreement": "The slab's 4 methods with dispersion span 0.40 eV, or 17% of r²SCAN+rVV10's value.", "zero_point_term_to_add_eV": {"r²SCAN+rVV10": -0.09}}, {"quantity": "saddle's energy from the gas", "definition": "The energy of the saddle less that of the reactants apart. It's negative where the saddle lies below the gas's level.", "eV": {"r²SCAN+rVV10": 2.07, "CCSD(T) on a cluster": 2.28, "HSE06-D3(BJ)": 1.88, "rev-vdW-DF2": 1.94, "RPBE": 3.03, "ωB97M-V": 2.25}, "agreement": "The slab's 4 methods with dispersion agree on the sign, and span 0.37 eV, or 18% of r²SCAN+rVV10's value. RPBE, without dispersion, has the same sign as r²SCAN+rVV10.", "zero_point_term_to_add_eV": {"r²SCAN+rVV10": -0.07}}, {"quantity": "reverse barrier", "definition": "The energy of the saddle less that of the path's end.", "eV": {"r²SCAN+rVV10": 1.4, "CCSD(T) on a cluster": 1.75, "HSE06-D3(BJ)": 1.54, "rev-vdW-DF2": 1.36, "RPBE": 1.59, "ωB97M-V": 1.66}, "agreement": "The slab's 4 methods with dispersion span 0.30 eV, or 21% of r²SCAN+rVV10's value.", "zero_point_term_to_add_eV": {"r²SCAN+rVV10": -0.06}}, {"quantity": "largest rise", "definition": "Each method's own largest rise from one state to a later one, between the reactants and the products, among the states that it calculated. In r²SCAN+rVV10 it's from the path's start to the saddle.", "eV": {"r²SCAN+rVV10": 2.37, "CCSD(T) on a cluster": 2.66, "HSE06-D3(BJ)": 2.33, "rev-vdW-DF2": 2.25, "RPBE": 3.03, "ωB97M-V": 2.65}, "agreement": "The slab's 4 methods with dispersion span 0.40 eV, or 17% of r²SCAN+rVV10's value.", "zero_point_term_to_add_eV": {"r²SCAN+rVV10": -0.09}}, {"quantity": "adsorption energy", "definition": "The energy of the path's start less that of the reactants apart. It's negative where the gas binds, before it reacts. Only places near the reacting sites were searched.", "eV": {"r²SCAN+rVV10": -0.31, "CCSD(T) on a cluster": -0.38, "HSE06-D3(BJ)": -0.45, "rev-vdW-DF2": -0.31, "RPBE": 0.23, "ωB97M-V": -0.39}, "agreement": "The slab's 4 methods with dispersion agree on the sign, and span 0.14 eV, or 45% of r²SCAN+rVV10's value. RPBE, without dispersion, has the opposite sign to r²SCAN+rVV10.", "zero_point_term_to_add_eV": {"r²SCAN+rVV10": 0.01}}, {"quantity": "reaction energy", "definition": "The energy of the products apart less that of the reactants apart. It's negative where the step releases energy. The surface after was relaxed from this path's end, and may not be in its lowest form.", "eV": {"r²SCAN+rVV10": 0.87, "CCSD(T) on a cluster": 0.76, "HSE06-D3(BJ)": 0.58, "rev-vdW-DF2": 0.78, "RPBE": 1.37, "ωB97M-V": 0.81}, "agreement": "The slab's 4 methods with dispersion agree on the sign, and span 0.29 eV, or 33% of r²SCAN+rVV10's value. RPBE, without dispersion, has the same sign as r²SCAN+rVV10.", "zero_point_term_to_add_eV": {"r²SCAN+rVV10": -0.04}}, {"quantity": "reaction energy to the lowest product found", "definition": "The same equation's energy, to the lowest product of a separate search over sites and conformers, which a learned potential proposed and DFT relaxed. No path to that product was calculated. This case's series take this value. In it Si27 is bonded to Si305, Si59, Si3 and Si58; H303 is bonded to Si305; Si305 is bonded to H303, Cl308, Cl307 and Si27.", "eV": {"r²SCAN+rVV10": 0.72, "HSE06-D3(BJ)": 0.42, "rev-vdW-DF2": 0.63, "RPBE": 1.18, "ωB97M-V": 0.66}, "agreement": "The slab's 4 methods with dispersion agree on the sign, and span 0.30 eV, or 42% of r²SCAN+rVV10's value. RPBE, without dispersion, has the same sign as r²SCAN+rVV10."}, {"quantity": "reaction energy before anything leaves", "definition": "The energy of the path's end less that of the reactants apart.", "eV": {"r²SCAN+rVV10": 0.66, "CCSD(T) on a cluster": 0.53, "HSE06-D3(BJ)": 0.34, "rev-vdW-DF2": 0.58, "RPBE": 1.45, "ωB97M-V": 0.59}, "agreement": "The slab's 4 methods with dispersion agree on the sign, and span 0.32 eV, or 48% of r²SCAN+rVV10's value. RPBE, without dispersion, has the same sign as r²SCAN+rVV10.", "zero_point_term_to_add_eV": {"r²SCAN+rVV10": -0.01}}, {"quantity": "desorption energy of what leaves", "definition": "The energy of the products apart less that of the path's end. It includes the surface's relaxation afterwards, and no barrier to it was searched for.", "eV": {"r²SCAN+rVV10": 0.21, "CCSD(T) on a cluster": 0.23, "HSE06-D3(BJ)": 0.24, "rev-vdW-DF2": 0.2, "RPBE": -0.07, "ωB97M-V": 0.22}, "agreement": "The slab's 4 methods with dispersion agree on the sign, and span 0.04 eV, or 19% of r²SCAN+rVV10's value. RPBE, without dispersion, has the opposite sign to r²SCAN+rVV10.", "zero_point_term_to_add_eV": {"r²SCAN+rVV10": -0.03}}], "rate_constants": {"about": "log₁₀ of rates in s⁻¹ over one saddle at one site, by harmonic transition-state theory. Each takes its method's energies, and r²SCAN+rVV10's quantum vibrations of the atoms that the zero-point terms cover, with those under 50 cm⁻¹ raised to that. The spread is that of the methods with dispersion. It isn't the whole error, since tunnelling, other paths, anharmonic motion and the other atoms' entropy are left out. None is given where a barrier is too low for the theory, or from a molecule that the method binds by under 3kT. They haven't been checked against measurements, and aren't rates of growth or etching.", "tables": [{"of": "From the gas over the saddle. It's for a free site and an ideal gas at 1 Torr, and holds while adsorbed molecules mostly desorb again. None is given where they would mostly fill the site.", "rates": [{"celsius": 400, "log10_per_second": {"r²SCAN+rVV10": -13.9, "CCSD(T) on a cluster": -15.5, "HSE06-D3(BJ)": -12.5, "rev-vdW-DF2": -12.9, "RPBE": -21.1, "ωB97M-V": -15.3}, "spread_in_decades": 3.0}, {"celsius": 600, "log10_per_second": {"r²SCAN+rVV10": -10.2, "CCSD(T) on a cluster": -11.4, "HSE06-D3(BJ)": -9.1, "rev-vdW-DF2": -9.5, "RPBE": -15.8, "ωB97M-V": -11.3}, "spread_in_decades": 2.3}, {"celsius": 800, "log10_per_second": {"r²SCAN+rVV10": -7.8, "CCSD(T) on a cluster": -8.8, "HSE06-D3(BJ)": -7.0, "rev-vdW-DF2": -7.2, "RPBE": -12.4, "ωB97M-V": -8.7}, "spread_in_decades": 1.8}, {"celsius": 1000, "log10_per_second": {"r²SCAN+rVV10": -6.2, "CCSD(T) on a cluster": -7.0, "HSE06-D3(BJ)": -5.4, "rev-vdW-DF2": -5.7, "RPBE": -10.0, "ωB97M-V": -6.9}, "spread_in_decades": 1.6}]}, {"of": "From the path's start over the saddle. The molecule can desorb instead, so this doesn't rank gases by how readily they react.", "rates": [{"celsius": 400, "log10_per_second": {"r²SCAN+rVV10": -4.7, "CCSD(T) on a cluster": -6.8, "HSE06-D3(BJ)": -4.4, "rev-vdW-DF2": -3.8, "RPBE": null, "ωB97M-V": -6.8}, "spread_in_decades": 3.0}, {"celsius": 600, "log10_per_second": {"r²SCAN+rVV10": -0.8, "CCSD(T) on a cluster": -2.4, "HSE06-D3(BJ)": -0.5, "rev-vdW-DF2": 0.0, "RPBE": null, "ωB97M-V": -2.3}, "spread_in_decades": 2.4}, {"celsius": 800, "log10_per_second": {"r²SCAN+rVV10": 1.8, "CCSD(T) on a cluster": 0.4, "HSE06-D3(BJ)": 2.0, "rev-vdW-DF2": 2.3, "RPBE": null, "ωB97M-V": 0.5}, "spread_in_decades": 1.9}, {"celsius": 1000, "log10_per_second": {"r²SCAN+rVV10": null, "CCSD(T) on a cluster": 2.4, "HSE06-D3(BJ)": 3.6, "rev-vdW-DF2": null, "RPBE": null, "ωB97M-V": 2.4}}]}, {"of": "Backwards from the path's end over the saddle. The molecule can desorb instead, so this doesn't rank gases by how readily they react.", "rates": [{"celsius": 400, "log10_per_second": {"r²SCAN+rVV10": 1.4, "CCSD(T) on a cluster": -1.2, "HSE06-D3(BJ)": 0.4, "rev-vdW-DF2": null, "RPBE": null, "ωB97M-V": -0.6}}]}]}, "states": {"about": "All of these are r²SCAN+rVV10's, unless a key names another method. An atom's number is its place in the cell, and a bonded neighbour is any atom within about 1.3 times the sum of the covalent radii, which at a saddle can be a mere contact. Energies count from the surface before the step, with any arriving gas far away. An imaginary wavenumber is from DFT's curvature along a direction that the optimiser's model gave, so its size is a lower limit. Stiff vibrations are the harmonic ones above 1300 cm⁻¹, of the atoms around the reacting bonds alone. Bader's charges are left out where their basins were doubtful, and on a slab with covalent bonds between like atoms, where their signs can mislead. Löwdin's are on another scale, and are too positive by the electrons that their orbitals miss, as their mean shows. A slab's gap and edges are those of the whole thin slab at its k-points, surface states and underside included, so they aren't the material's own. Those points omit Γ, so they can overstate even the slab's gap, and serve only to compare states. Where a molecule has no bound empty level, its LUMO is a state of its box. The dipole is the whole cell's, and is positive where its positive end is on top.", "in_order": [{"state": "the surface before the step", "is": "a minimum", "lengths_Å": {"Si27–H303": 1.5}, "stiff_vibrations_per_cm": [2137, 2161], "bonded_neighbours_Å": {"Si27": "H303 1.50, Si59 2.34, Si3 2.36, Si58 2.36", "H303": "Si27 1.50"}, "loewdin_charges_e": {"Si27": 0.14, "H303": -0.05, "mean of all atoms": 0.04}, "gap_eV": {"r²SCAN+rVV10": 1.98, "HSE06-D3(BJ)": 2.43}, "band_edges_from_the_vacuum_eV": {"r²SCAN+rVV10": {"highest_filled": -5.4, "lowest_empty": -3.42}, "HSE06-D3(BJ)": {"highest_filled": -5.65, "lowest_empty": -3.22}}, "dipole_e_Å": 0.44}, {"state": "the arriving gas", "is": "a molecule of SiHCl₃", "lengths_Å": {"Si305–Cl306": 2.03}, "stiff_vibrations_per_cm": [2303], "bonded_neighbours_Å": {"Si305": "H309 1.47, Cl308 2.03, Cl306 2.03, Cl307 2.03", "Cl306": "Si305 2.03"}, "loewdin_charges_e": {"Si305": 1.09, "Cl306": -0.22, "mean of all atoms": 0.07}, "homo_lumo_gap_eV": {"r²SCAN+rVV10": 7.45, "HSE06-D3(BJ)": 8.21}}, {"state": "the path's start", "is": "a minimum", "energy_eV": -0.31, "lengths_Å": {"Si305–Si27": 4.02, "Cl306–H303": 3.19, "Si305–Cl306": 2.03, "Si27–H303": 1.5}, "stiff_vibrations_per_cm": [2131, 2161, 2284], "bonded_neighbours_Å": {"Si27": "H303 1.50, Si59 2.34, Si3 2.36, Si58 2.36", "H303": "Si27 1.50", "Si305": "H309 1.47, Cl307 2.03, Cl308 2.03, Cl306 2.03", "Cl306": "Si305 2.03"}, "loewdin_charges_e": {"Si27": 0.12, "H303": -0.06, "Si305": 1.07, "Cl306": -0.21, "mean of all atoms": 0.04}, "gap_eV": {"r²SCAN+rVV10": 1.97, "HSE06-D3(BJ)": 2.43}, "dipole_e_Å": 0.34}, {"state": "the saddle", "is": "a saddle", "energy_eV": 2.07, "lengths_Å": {"Si305–Si27": 2.61, "Cl306–H303": 1.79, "Si305–Cl306": 2.78, "Si27–H303": 1.78}, "angles_deg": {"Cl306–Si305–Si27": 80, "H303–Si27–Si305": 40, "Si305–Cl306–H303": 36, "Si27–H303–Cl306": 152}, "imaginary_wavenumber_per_cm": 674, "stiff_vibrations_per_cm": [2168, 2196], "bonded_neighbours_Å": {"Si27": "H303 1.78, Si3 2.36, Si59 2.37, Si58 2.37, Si305 2.61", "H303": "Si305 1.71, Si27 1.78", "Si305": "H309 1.48, H303 1.71, Cl307 2.03, Cl308 2.03, Si27 2.61", "Cl306": "none"}, "loewdin_charges_e": {"Si27": 0.11, "H303": 0.07, "Si305": 0.95, "Cl306": -0.46, "mean of all atoms": 0.04}, "gap_eV": {"r²SCAN+rVV10": 1.94, "HSE06-D3(BJ)": 2.39}, "dipole_e_Å": 0.13}, {"state": "the path's end", "is": "a minimum", "energy_eV": 0.66, "lengths_Å": {"Si305–Si27": 2.36, "Cl306–H303": 1.29, "Si305–Cl306": 5.21, "Si27–H303": 5.7}, "stiff_vibrations_per_cm": [2162, 2240, 2854], "bonded_neighbours_Å": {"Si27": "Si305 2.36, Si3 2.36, Si59 2.36, Si58 2.38", "H303": "Cl306 1.29", "Si305": "H309 1.48, Cl307 2.06, Cl308 2.07, Si27 2.36", "Cl306": "H303 1.29"}, "loewdin_charges_e": {"Si27": -0.04, "H303": 0.26, "Si305": 0.78, "Cl306": -0.19, "mean of all atoms": 0.04}, "gap_eV": {"r²SCAN+rVV10": 1.96, "HSE06-D3(BJ)": 2.41}, "dipole_e_Å": 0.24}, {"state": "the surface after the step", "is": "a minimum", "lengths_Å": {"Si305–Si27": 2.36}, "stiff_vibrations_per_cm": [2163, 2235], "bonded_neighbours_Å": {"Si27": "Si305 2.36, Si59 2.36, Si3 2.36, Si58 2.38", "Si305": "H309 1.48, Cl308 2.06, Cl307 2.06, Si27 2.36"}, "loewdin_charges_e": {"Si27": -0.04, "Si305": 0.78, "mean of all atoms": 0.04}, "gap_eV": {"r²SCAN+rVV10": 1.97, "HSE06-D3(BJ)": 2.43}, "band_edges_from_the_vacuum_eV": {"r²SCAN+rVV10": {"highest_filled": -5.44, "lowest_empty": -3.47}, "HSE06-D3(BJ)": {"highest_filled": -5.7, "lowest_empty": -3.27}}, "dipole_e_Å": 0.32}, {"state": "the leaving gas", "is": "a molecule of HCl", "lengths_Å": {"Cl306–H303": 1.28}, "stiff_vibrations_per_cm": [2970], "bonded_neighbours_Å": {"H303": "Cl306 1.28", "Cl306": "H303 1.28"}, "loewdin_charges_e": {"H303": 0.28, "Cl306": -0.19, "mean of all atoms": 0.05}, "homo_lumo_gap_eV": {"r²SCAN+rVV10": 7.77, "HSE06-D3(BJ)": 8.29}}]}, "structures": {"about": "Positions in Å of the reacting groups and the atoms that hold them, with the vacuum along +z. The slab is periodic in its plane, so two bonded atoms may be printed a cell apart. The minima and saddles are r²SCAN+rVV10's.", "the path's start": "Si3 8.41 15.39 14.99; Si27 7.76 13.48 13.76; Si58 5.76 13.48 12.50; Si59 9.61 13.39 12.33; H303 7.78 12.25 14.61; Si305 6.25 12.66 17.40; Cl306 8.25 12.56 17.75; Cl307 5.55 10.80 17.02; Cl308 5.31 13.44 19.02; H309 5.98 13.53 16.24", "the saddle": "Si3 8.45 15.55 14.98; Si27 7.73 13.65 13.79; Si58 5.73 13.48 12.51; Si59 9.63 13.34 12.41; H303 8.14 12.34 14.92; Si305 6.93 12.69 16.09; Cl306 9.31 11.29 15.76; Cl307 5.90 10.94 16.23; Cl308 7.74 13.25 17.86; H309 5.88 13.70 15.83", "the path's end": "Si3 8.42 15.51 14.95; Si27 7.73 13.54 13.84; Si58 5.75 13.47 12.53; Si59 9.60 13.35 12.41; H303 9.26 8.87 16.73; Si305 7.61 12.34 15.86; Cl306 9.58 7.65 16.98; Cl307 5.96 11.13 16.08; Cl308 9.34 11.28 16.29; H309 7.50 13.29 16.98"}, "run_times": ["relaxations with the learned potential PET-MAD and D3(BJ) (304 atoms): 45 s on 8 vCPUs (AMD EPYC).", "search for the step's paths with the learned potential PET-MAD and D3(BJ) (309 atoms): 8,540 s on 16 vCPUs (AMD EPYC).", "r²SCAN+rVV10 relaxation in our DFT code, with the learned potential PET-MAD choosing the steps, 9 runs (304 to 309 atoms): 143 to 386 s each on 16 vCPUs (AMD EPYC).", "a run of our DFT code that needed more memory, 15 runs (304 to 309 atoms): 105 to 381 s each on 16 vCPUs (AMD EPYC, AMD EPYC 9755, Intel Xeon).", "r²SCAN+rVV10 single point in our DFT code, with a search for lower electronic states, 12 runs (304 to 309 atoms): 180 to 457 s each on 32 vCPUs (AMD EPYC, Intel Xeon).", "r²SCAN+rVV10 relaxation of a molecule in our DFT code, with the learned potential PET-MAD choosing the steps, 2 runs (2 to 5 atoms): 15 to 32 s each on 8 vCPUs (AMD EPYC).", "r²SCAN+rVV10 single point of a molecule in our DFT code, with a search for lower electronic states, 2 runs (2 to 5 atoms): 18 to 24 s each on 8 vCPUs (AMD EPYC).", "r²SCAN+rVV10 search for saddles and their ends in our DFT code, with the learned potential PET-MAD choosing the steps (309 atoms): 3,843 s on 16 vCPUs (AMD EPYC).", "search for the lowest product with the learned potential PET-MAD and D3(BJ) (309 atoms): 439 s on 16 vCPUs (Intel Xeon).", "rev-vdW-DF2 single point in our DFT code, with a search for lower electronic states, 2 runs (304 to 307 atoms): 123 to 209 s each on 32 vCPUs (AMD EPYC, Intel Xeon).", "RPBE single point in our DFT code, with a search for lower electronic states, 2 runs (304 to 307 atoms): 213 to 386 s each on 16 vCPUs (AMD EPYC).", "HSE06-D3(BJ) single point in our DFT code, with a search for lower electronic states, 2 runs (304 to 307 atoms): 48 to 52 s each on one H100.", "ωB97M-V single point in our DFT code, with a search for lower electronic states (307 atoms): 299 s on one H100.", "rev-vdW-DF2 single point of a molecule in our DFT code, with a search for lower electronic states, 2 runs (2 to 5 atoms): 12 to 21 s each on 8 vCPUs (AMD EPYC).", "RPBE single point of a molecule in our DFT code, with a search for lower electronic states, 2 runs (2 to 5 atoms): 7 to 13 s each on 8 vCPUs (AMD EPYC).", "HSE06-D3(BJ) single point of a molecule in our DFT code, with a search for lower electronic states, 2 runs (2 to 5 atoms): 16 s each on 8 vCPUs (AMD EPYC, Intel Xeon).", "ωB97M-V single point of a molecule in our DFT code, with a search for lower electronic states, 2 runs (2 to 5 atoms): 40 to 86 s each on 8 vCPUs (AMD EPYC, Intel Xeon).", "ωB97M-V single point in our DFT code, with a search for lower electronic states (304 atoms): 264 s on one H200.", "rev-vdW-DF2 single points on 4 structures in our DFT code, with a search for lower electronic states (309 atoms): 978 s on 32 vCPUs (AMD EPYC).", "RPBE single points on 4 structures in our DFT code, with a search for lower electronic states (309 atoms): 1,928 s on 16 vCPUs (AMD EPYC).", "HSE06-D3(BJ) single points on 4 structures in our DFT code, with a search for lower electronic states (309 atoms): 195 s on one H200.", "ωB97M-V single points on 4 structures in our DFT code, with a search for lower electronic states (309 atoms): 1,217 s on one H200.", "r²SCAN+rVV10 force constants by finite differences in our DFT code, 5 runs (304 to 309 atoms): 2,903 to 4,026 s each on 16 vCPUs (AMD EPYC, Intel Xeon).", "r²SCAN+rVV10 force constants by finite differences in our DFT code, 2 runs (2 to 5 atoms): 36 to 65 s each on 8 vCPUs (AMD EPYC, Intel Xeon).", "single points of a molecule or a capped cluster in HSE06-D3(BJ), ωB97M-V, r²SCAN+rVV10, in a triple-zeta basis, in our DFT code, 7 runs (2 to 19 atoms): 5 to 28 s each on 8 vCPUs (AMD EPYC).", "CCSD(T) of a molecule or a capped cluster in a triple-zeta basis, with MP2 in a quadruple-zeta one, in our DFT code, 3 runs (2 to 14 atoms): 6 to 83 s each on 8 vCPUs (AMD EPYC, Intel Xeon).", "CCSD(T) of a molecule or a capped cluster in a triple-zeta basis, with MP2 in a quadruple-zeta one, in our DFT code, 4 runs (17 to 19 atoms): 83 to 172 s each on 16 vCPUs (AMD EPYC)."]}